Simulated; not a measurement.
{"formula": "Sr2Ga3Sn", "space_group": "Fmmm", "property": "relaxed structure and formation energy", "method": {"name": "r²SCAN", "program": "dft", "known_error": "On alloys and other crystals with few anions or none in our tests, it missed measured formation enthalpies by 0.05 eV per atom and volumes by 1.5% on average. Its competing phases and elements may have used any of our builds. Put on one zero, their energies agreed within 0.13 meV per atom in nine of ten, but about one magnetic run in fifty ended in another state."}, "notes": ["A learned potential took the relaxation's first steps, and DFT finished it. No distortion of lower symmetry was looked for, except any that an order of spins or orbitals brings, so the crystal may be unstable against one.", "The values with spin–orbit coupling rest on a further run, with no atom moved. All the others leave it out.", "The hull is built from a list of measured and predicted phases of these elements, in the same method. Most of those were relaxed by a learned potential and then loosely by DFT, which in a few left the potential's cell as it was.", "The states at the Fermi level are averaged over about 0.1 eV.", "A label such as Sr1 counts that element's sites, in the structure's order.", "The formation energy is relative to fcc Sr (ferromagnetic in r²SCAN, unlike the real metal; the moments lower that metal by about 8 meV per Sr atom), α-Ga and grey Sn.", "Our list of phases has no other structure of this formula, so none was compared.", "r²SCAN puts grey tin, the reference for Sn, about 0.1 eV per atom too far below white tin, the metal (against the real difference in Mehl et al., arXiv:2010.07168). So a metal's formation energy can be about 0.1 eV too high for each Sn atom, as our fit to measured intermetallics also finds, with a wide scatter. That changes its energy above the hull only where elemental Sn is a competing phase."], "structure": {"cell": {"a": 8.837, "b": 9.64, "c": 15.325}, "sites": [["Sr", "8f", 0.25, 0.25, 0.25], ["Sr", "8h", 0, 0.2446, 0], ["Ga", "8i", 0, 0, 0.3408], ["Ga", "16n", 0.2395, 0, 0.4203], ["Sn", "8i", 0, 0, 0.1675]], "relaxed_in": "r²SCAN", "before_relaxation": {"source": "a calculated one from the Alexandria database", "space_group": "Fmmm", "cell": {"a": 8.932, "b": 9.625, "c": 15.493}, "sites": [["Sr", "8f", 0.25, 0.25, 0.25], ["Sr", "8h", 0, 0.245, 0], ["Ga", "8i", 0, 0, 0.3407], ["Ga", "16n", 0.2401, 0, 0.4201], ["Sn", "8i", 0, 0, 0.1675]]}}, "values": {"formation_energy_eV_per_atom": -0.629, "energy_above_hull_meV_per_atom": 0, "cohesive_energy_eV_per_atom": 3.19, "band_gap_eV": 0.0, "states_at_fermi_level_per_eV_per_atom": 0.23, "unenhanced_sommerfeld_coefficient_mJ_per_K2_per_mol_of_atoms": 0.55, "density_g_per_cm3": 5.12, "volume_Å3_per_atom": 27.2, "magnetic_order": "none", "formation_energy_with_spin_orbit_eV_per_atom": -0.63, "band_gap_with_spin_orbit_eV": 0.0, "states_at_fermi_level_with_spin_orbit_per_eV_per_atom": 0.23, "dimensions_of_bonding": 3, "is_polar": false, "nearest_neighbours_Å": {"Ga–Ga": 2.44, "Ga–Sn": 2.66, "Sr–Ga": 3.47, "Sr–Sn": 3.49}, "neighbours": {"Sr1": "4 Sn at 3.51 Å and 8 Ga at 3.55 Å", "Sr2": "10 Ga (6 at 3.47 and 4 at 3.51 Å) and 2 Sn at 3.49 Å", "Ga1": "2 Ga at 2.44 Å, 1 Sn at 2.66 Å and 6 Sr (2 at 3.47 and 4 at 3.55 Å)", "Ga2": "2 Ga at 2.44 Å, 1 Sn at 2.67 Å and 6 Sr (2 at 3.47, 2 at 3.51 and 2 at 3.55 Å)", "Sn": "3 Ga (1 at 2.66 and 2 at 2.67 Å) and 6 Sr (2 at 3.49 and 4 at 3.51 Å)"}, "lowest_mixture_of_other_formulas": [{"formula": "SrGa2", "space_group": "P6/mmm", "share_of_atoms": 0.5, "formation_energy_eV_per_atom": -0.602, "structure_is_from": "the Materials Project"}, {"formula": "SrGaSn", "space_group": "P6_3/mmc", "share_of_atoms": 0.5, "formation_energy_eV_per_atom": -0.635, "structure_is_from": "the Materials Project"}], "energy_above_that_mixture_meV_per_atom": -11}, "notes_on_the_results": {"notes": ["The relaxed crystal is itself among the listed phases, one from Alexandria.", "No moments survive from a start with parallel spins.", "Its electrons could fill whole bands, but these overlap the next by at least 1.37 eV."]}, "run_times": {"relaxation_and_ground_state": ["The learned potential PET-MAD, first guess at the structure, which DFT may not use (12 atoms): 11 s on 4 vCPUs (Intel Xeon).", "r²SCAN single point, 4 runs (12 atoms): from 8 s (128 k-points, light settings) to 32 s (288 k-points) on 4 vCPUs, summing to 82 s.", "r²SCAN relaxation (12 atoms, 128 k-points, 5 steps): 45 s on 4 vCPUs (Intel Xeon Platinum 8175M).", "r²SCAN single point with band energies (12 atoms, 147 k-points, bands at 137 k-points): 20 s on 16 vCPUs (AMD EPYC).", "r²SCAN single point with density of states (12 atoms, 75 k-points, 600-point k-mesh for the density of states): 20 s on 4 vCPUs (Intel Xeon 6975P-C).", "r²SCAN+SOC single point with density of states (12 atoms, 75 k-points, 600-point k-mesh for the density of states): 4 s on one H100 GPU.", "Together these used 16 vCPU-minutes and 4 s of an H100."]}}